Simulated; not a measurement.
{"formula": "Y2Pd3AgAl4", "space_group": "P-4m2", "property": "relaxed structure and formation energy", "method": {"name": "r²SCAN", "program": "dft", "known_error": "On alloys and other crystals with few anions or none in our tests, it missed measured formation enthalpies by 0.05 eV per atom and volumes by 1.5% on average. Its competing phases and elements may have used any of our builds. Put on one zero, their energies agreed within 0.13 meV per atom in nine of ten, but about one magnetic run in fifty ended in another state."}, "notes": ["A learned potential took the relaxation's first steps, and DFT finished it. No distortion of lower symmetry was looked for, except any that an order of spins or orbitals brings, so the crystal may be unstable against one.", "The hull is built from a list of measured and predicted phases of these elements, in the same method. Most of those were relaxed by a learned potential and then loosely by DFT, which in a few left the potential's cell as it was.", "In our tests the cohesive energies of 22 transition metals missed by 0.4 eV per atom on average, and a compound carries its elements' errors in proportion.", "The states at the Fermi level are averaged over about 0.1 eV.", "A label such as Pd1 counts that element's sites, in the structure's order.", "The formation energy is relative to hcp Y (ferromagnetic in r²SCAN, unlike the real metal; the moments lower that metal by about 40 meV per Y atom), fcc Pd (ferromagnetic in r²SCAN, unlike the real metal; the moments lower that metal by about 10 meV per Pd atom), fcc Ag and fcc Al.", "Our list of phases has no other structure of this formula, so none was compared."], "structure": {"cell": {"a": 4.221, "c": 10.513}, "sites": [["Y", "2g", 0, 0.5, 0.2569], ["Pd", "1a", 0, 0, 0], ["Pd", "2g", 0, 0.5, 0.632], ["Ag", "1b", 0.5, 0.5, 0], ["Al", "1c", 0.5, 0.5, 0.5], ["Al", "1d", 0, 0, 0.5], ["Al", "2g", 0, 0.5, 0.8643]], "relaxed_in": "r²SCAN", "before_relaxation": {"source": "a calculated one from the Alexandria database", "space_group": "P-4m2", "cell": {"a": 4.179, "c": 10.895}, "sites": [["Y", "2g", 0, 0.5, 0.2598], ["Pd", "1a", 0, 0, 0], ["Pd", "2g", 0, 0.5, 0.6342], ["Ag", "1b", 0.5, 0.5, 0], ["Al", "1c", 0.5, 0.5, 0.5], ["Al", "1d", 0, 0, 0.5], ["Al", "2g", 0, 0.5, 0.8617]]}}, "values": {"formation_energy_eV_per_atom": -0.758, "energy_above_hull_meV_per_atom": 65, "cohesive_energy_eV_per_atom": 4.54, "band_gap_eV": 0.0, "states_at_fermi_level_per_eV_per_atom": 0.64, "unenhanced_sommerfeld_coefficient_mJ_per_K2_per_mol_of_atoms": 1.5, "density_g_per_cm3": 6.32, "volume_Å3_per_atom": 18.73, "magnetic_order": "none", "dimensions_of_bonding": 3, "is_polar": false, "nearest_neighbours_Å": {"Pd–Al": 2.44, "Ag–Al": 2.55, "Y–Pd": 3.2}, "neighbours": {"Y": "6 Pd (4 at 3.20 and 2 at 3.43 Å), 8 Al (4 at 3.25 and 4 at 3.31 Å) and 2 Ag at 3.43 Å", "Pd1": "4 Al at 2.55 Å, 4 Ag at 2.98 Å and 4 Y at 3.43 Å [distorted cuboctahedron]", "Pd2": "5 Al (1 at 2.44 and 4 at 2.53 Å) and 4 Y at 3.20 Å", "Ag": "4 Al at 2.55 Å, 4 Pd at 2.98 Å and 4 Y at 3.43 Å [distorted cuboctahedron]", "Al1 and Al2": "4 Pd at 2.53 Å, 4 Al at 2.98 Å and 4 Y at 3.31 Å [distorted cuboctahedron]", "Al3": "3 Pd (1 at 2.44 and 2 at 2.55 Å), 2 Ag at 2.55 Å and 4 Y at 3.25 Å"}, "lowest_mixture_of_other_formulas": [{"formula": "YPd2Al3", "space_group": "P6/mmm", "share_of_atoms": 0.655, "formation_energy_eV_per_atom": -0.902, "structure_is_by_analogy": true}, {"formula": "YPdAl", "space_group": "Pnma", "share_of_atoms": 0.163, "formation_energy_eV_per_atom": -0.916, "structure_is_from": "the Materials Project"}, {"formula": "Y14Ag51", "space_group": "P-6", "share_of_atoms": 0.128, "formation_energy_eV_per_atom": -0.239, "structure_is_from": "the Materials Project"}, {"formula": "YPd3Al2", "space_group": "P6_3/mmc", "share_of_atoms": 0.055, "formation_energy_eV_per_atom": -0.964, "structure_is_from": "OQMD"}], "energy_above_that_mixture_meV_per_atom": 65}, "notes_on_the_results": {"notes": ["No lower state came from starting with parallel or opposed spins."]}, "run_times": {"relaxation_and_ground_state": ["The learned potential PET-MAD, first guess at the structure, which DFT may not use (10 atoms): 11 s on 4 vCPUs (AMD EPYC).", "r²SCAN single point, 8 runs (10 atoms): from 12 s (192 k-points, light settings) to 32 s (192 k-points, spin-polarised, light settings) on 4 vCPUs (AMD EPYC), summing to 2.8 min.", "r²SCAN single point, 4 runs (20 atoms, spin-polarised, light settings): from 17 s to 30 s (both of those: 96 k-points) on 16 vCPUs (AMD EPYC), summing to 89 s.", "r²SCAN relaxation (10 atoms, 196 k-points, 5 steps): 30 s on 4 vCPUs (AMD EPYC).", "r²SCAN relaxation (10 atoms, 486 k-points, 5 steps): 18 s on 16 vCPUs (AMD EPYC).", "r²SCAN single point with band energies (10 atoms, 256 k-points, bands at 126 k-points): 12 s on 16 vCPUs (AMD EPYC).", "Together these used 46 vCPU-minutes."]}}